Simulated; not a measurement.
{"formula": "Sc4PdSnO", "space_group": "Cmcm", "property": "optical response and colour of a metal", "method": {"name": "r²SCAN", "program": "dft", "known_error": "In our tests on 21 metals, its reflectance near 633 nm missed the measured one by 4 percentage points in the median, but by 19 to 28 in copper, TiN and AuAl₂, and in an earlier test by 38 in VN."}, "notes": ["The spectrum is that of independent particles, without local fields or spin–orbit coupling. The free electrons' damping isn't calculated, but taken as 0.1 eV. The transitions between bands are smeared by 0.1 eV, and their lifetimes, which would smooth peaks and dips, are left out.", "A reflectance is a flat surface's at normal incidence, and the colour is that of its mirror reflection in daylight. They and ε are means over polarisations. The film is free-standing and has that mean ε, and the sunlight is AM1.5G. The sphere is far smaller than the wavelength, and a value for a range is a mean over photon energy.", "The lowest plasmon is taken as the first energy at which ε₁ rises through zero with an ε₂ under 2, or under 5 if that zero is sharp. The strongest peak of energy loss can lie far higher. Over 8 eV ε₁ often grazes zero, so the plasmon can be many eV wide, and another zero could have counted. Its energy hasn't been tested against measurement."], "values": {"unscreened_plasma_energy_of_free_electrons_eV": 1.26, "least_unscreened_plasma_energy_over_polarisations_eV": 0.87, "polarisation_of_plasmon_and_onset": "along c", "lowest_plasmon_eV": 9.12, "interband_onset_eV": null, "reflectance_percent": {"450 nm": 44, "550 nm": 50, "633 nm": 50, "650 nm": 49}, "permittivity_at_633_nm": {"ε1": 5.4, "ε2": 20}, "interband_ε2": {"0.5 eV": 36, "0.75 eV": 35, "1 eV": 30, "1.25 eV": 18, "1.5 eV": 17, "2 eV": 21, "3 eV": 9.7, "5 eV": 7.7}, "colour_CIELAB": {"L*": 76, "a*": 0, "b*": 7, "C*": 7}, "sunlight_absorbed_by_an_opaque_piece_percent": 50, "daylight_through_a_10_nm_film_percent": 28, "width_of_hyperbolic_range_eV": 0.0, "absorption_of_a_small_sphere_in_water_um2_per_um3": {"400 to 700 nm": 18, "700 to 1350 nm": 6.0}, "mean_interband_ε2_from_800_to_2500_nm": 28}, "structure": {"cell": {"a": 6.102, "b": 14.399, "c": 6.099}, "sites": [["Sc", "4c", 0, 0.0625, 0.25], ["Sc", "4c", 0, 0.4107, 0.25], ["Sc", "8d", 0.25, 0.25, 0], ["Pd", "4c", 0, 0.8813, 0.25], ["Sn", "4c", 0, 0.6092, 0.25], ["O", "4c", 0, 0.2556, 0.25]], "relaxed_in": "r²SCAN", "starting_structure": "a calculated one from the Alexandria database"}, "ground_state": {"method": "r²SCAN", "program": "dft", "energy_above_hull_meV_per_atom": 109, "magnetic_order": "none"}, "notes_on_the_results": {"notes": ["The free electrons' plasma energy is 1.26 eV (1.4 along a, 0.9 along b and 1.5 along c). The plasmon is given for light polarised along c, where the crystal conducts best. That polarisation's ε₁ first rises through zero at 0.33 eV, but with an ε₂ of 34 that is too damped to count as a plasmon. The lowest zero that is sharp, or has little loss, is the plasmon at 9.12 eV.", "For light polarised along c, the ε₂ of the transitions between bands is already over 1 at 0.3 eV, the lowest energy that is looked at, so no onset is given. A clear window, in which it stays under 1 just above the plasmon, is looked for only where the plasmon lies under 5 eV.", "At 633 nm, depending on the polarisation, it reflects 48% along a, 55% along b and 48% along c, a contrast of 7 points.", "The absorption of a small sphere of it in water has no strong, clear peak between 0.5 and 5 eV, but rises to 66 μm² per μm³ by 5 eV. The sphere's plasmon needs ε₁ near −3.5 and a small ε₂.", "From 2.08 eV to 3.08 eV, ε₁ is negative for one polarisation and positive for another, and that is the widest of several such stretches. But to count as hyperbolic it has to be larger in size than ε₂ in both, and no such range is 0.05 eV wide. Within that stretch it comes nearest at 2.36 eV, where ε is 1.5 + 13i along a, −2.8 + 16i along b and −0.09 + 12i along c."]}, "run_times": {"this_property": ["r²SCAN single point with independent-particle optics (14 atoms, 216 k-points, 108-point k-mesh for the optics, 211 bands, k·p interpolation between the k-points): 5.0 min on 4 vCPUs (Intel Xeon)."]}}